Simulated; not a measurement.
{"formula": "MgZnGa2", "space_group": "Pnma", "property": "orbital make-up of the electronic states", "method": {"name": "r²SCAN, with Löwdin's projections of the states", "program": "our DFT code", "known_error": "In our tests on 61 crystals, our DFT code and VASP agreed within 0.05 eV on a centre and 1 point on a share nine times in ten, but another choice of orbitals often changes a share by 10 to 60% of itself, and typically moves a centre by 0.1 eV, or by 0.3 for an early metal's d and 0.7 for a metal's p."}, "notes": ["Our DFT code projects the states on free atoms' orbitals, made orthogonal by Löwdin's method, and our own script averages over energy, so counts and shares are approximate.", "A shell's centre is the mean energy of the middle 80% of its filled states, over all its element's atoms, and its marks are the means around their 10% and 90% points. Its count includes its share of the bonds, so a formally empty shell has one too.", "In our tests against measurement (in arXiv:1505.05245 and arXiv:2007.11150), r²SCAN put the d states of Zn and Cd 1.6 to 3.2 eV too high.", "Energies are from the Fermi level, and states are counted down to −17 eV. A shell may have gaps between its marks, so its centre is a mean and needn't be a level. Weight in a distant band can pull a mark far out, and the centre too.", "Densities of states are of both spins, and are converged to about 5%, except beside narrow peaks and in dips. Those at the Fermi level are averaged over about 0.1 eV, so beside a steep edge they take in its tail.", "The rest of the states lies in shells that aren't named, such as most elements' outer s, or in no orbital, as between the atoms. Most metals' empty p shells aren't projected on, so their neighbours' counts and shares take in part of that weight."], "values": {"filled_shells": {"Zn 3d": {"electrons_per_atom": 10.0, "centre_eV": -7.99, "lower_mark_eV": -8.3, "upper_mark_eV": -7.6}, "Ga 4s": {"electrons_per_atom": 1.3, "centre_eV": -6.66, "lower_mark_eV": -10.3, "upper_mark_eV": -1.9}, "Ga 4p": {"electrons_per_atom": 2.8, "centre_eV": -3.79, "lower_mark_eV": -8.4, "upper_mark_eV": -0.9}}, "states_at_the_fermi_level_per_eV_per_atom": 0.26, "mean_states_per_eV_per_atom_in_ranges_from_the_fermi_level": {"−1.5 to 0 eV": 0.27, "−0.3 to 0 eV": 0.25, "0 to 0.3 eV": 0.28, "0 to 1.5 eV": 0.32}, "shares_at_the_fermi_level_percent": {"Ga 4p": 53, "Ga 4s": 18, "Zn 3d": 1, "the rest": 28}, "states_at_the_fermi_level_per_eV_per_atom_of_its_element": {"Zn 3d": 0.012, "Ga 4s": 0.092, "Ga 4p": 0.28}}, "structure": {"cell": {"a": 6.714, "b": 4.106, "c": 10.016}, "sites": [["Mg", "4c", 0.24, 0.25, 0.1801], ["Zn", "4c", 0.0579, 0.25, 0.9109], ["Ga", "4c", 0.2031, 0.25, 0.4706], ["Ga", "4c", 0.4512, 0.25, 0.8347]], "relaxed_in": "r²SCAN", "starting_structure": "a calculated one from the Alexandria database"}, "ground_state": {"method": "r²SCAN", "program": "our DFT code", "energy_above_hull_meV_per_atom": 35, "magnetic_order": "none"}, "notes_on_the_results": {"notes": ["Within 1.5 eV of the Fermi level the density of states, per eV and atom and averaged over about 0.1 eV, is highest (0.39) at +1.40 eV. Within 1.5 eV of the Fermi level it is lowest (0.23) at −0.80 eV."]}, "run_times": {"this_property": ["Our DFT code, r²SCAN single point with density of states (16 atoms, 216 k-points, 1,120-point k-mesh for the density of states): 48 s on 16 vCPUs (AMD EPYC)."]}}